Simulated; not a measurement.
{"formula": "CrRh5Ir2", "space_group": "I4/mmm", "property": "magnetocrystalline anisotropy and orbital moments", "method": {"name": "r²SCAN with spin–orbit coupling, in the projected form, by second variation, summed by tetrahedra", "program": "dft", "known_error": "On 20 ferromagnetic metals in our tests, given their measured structures and orders, it had the measured easy direction for 16 and the anisotropy constant within a factor of two for 10, but another order can reverse its sign. r²SCAN has no unique form for spins that can tilt. On 60 random magnets with small cells, in the DFT code but with smearing, older PAW data and coarser k-meshes, the spin–orbit part in its multicollinear form, which we trust less, differed from the projected form's by a median of 21%, and had the other sign for 6. In the projected form, second variation came within 10% of self-consistent runs for 56 of the 58 of those that had both."}, "notes": ["With so heavy an element, second variation can be a third off a self-consistent result.", "The anisotropy is for 0 K, and includes the dipolar energy. We haven't tested the orbital moments against measurements.", "An element's sites are numbered as they come in the structure.", "The remaining notes are on the crystal's structure and ground state.", "r²SCAN puts the magnetic metals Cr, Fe and Co too low in energy beside many of their compounds, so one that has been made can seem unstable, most of all where that element is among its competing phases.", "r²SCAN can give a metal moments that are too large, or that the real one lacks, and can choose the wrong order."], "caution": "The crystal's structure or ground state is in some doubt; see the notes after the results.", "values": {"anisotropy_constant_MJ_per_m3": 1.77, "anisotropy_energy_meV_per_magnetic_atom": 1.2, "easy_axis": "c", "direction_is_clear_of_the_k_point_error": true, "spin_magnetisation_T": 0.15, "orbital_moments_μB": {"spins along c": {"Cr": 0.021, "Rh1": 0.033, "Rh2": 0.02, "Ir": 0.009}, "spins along a": {"Cr": 0.01, "Rh1": 0.031, "Rh2": 0.026, "Ir": 0.0}}}, "structure": {"cell": {"a": 3.797, "c": 15.289}, "sites": [["Cr", "2a", 0, 0, 0], ["Rh", "2b", 0, 0, 0.5], ["Rh", "8g", 0, 0.5, 0.1247], ["Ir", "4e", 0, 0, 0.2519]], "relaxed_in": "r²SCAN", "starting_structure": "a calculated one from the Alexandria database"}, "ground_state": {"method": "r²SCAN", "program": "dft", "energy_above_hull_meV_per_atom": 33, "magnetic_order": "ferromagnetic", "kind_of_order_is_decided_in_this_method": false}, "notes_on_the_results": {"notes": ["Spin–orbit coupling is added to the collinear state by second variation. In r²SCAN the spin moments within atomic spheres are Cr 2.67, Rh1 −0.29, Rh2 −0.20, Ir −0.15 μB.", "The easy axis is c. Spins at right angles to it, along a, cost 1.22 meV per magnetic atom more, so K = 1.77 MJ/m³, to within about 0.17 from the k-points and how they are summed.", "In meV per magnetic atom, the energy along a less that along c is made of +1.14 from spin–orbit coupling in second variation with smearing, +0.11 from removing the smearing and −0.02 from the dipolar fields between the atoms (without a sample's shape). Half the change in each element's spin–orbit energy is Cr −0.12, Rh −0.18, Ir +1.36. That splits what two elements cause together equally between them, and would add up to the first part if second order were exact.", "Orbital moments are means over a site's atoms, projected on orthogonalised (Löwdin) atomic orbitals, in second variation, and positive where parallel to the atom's spin.", "The anisotropy field 2|K|/M would be 29.3 T and the hardness 9.80, but no field, magnetic hardness or energy product is given as a value where μ₀M is under 0.2 T.", "The dipolar part is summed over the spin density of the run without spin–orbit coupling. It leaves out each atom's field on itself, taking an atom to be all the points that lie nearest to it.", "In its projected form, r²SCAN sees the spin density only along the direction that is being tested, so a tilt of the spins away from that direction has no exchange field.", "The finest k-mesh has 13,824 points. The directions' energies are summed on it by tetrahedra, which have no smearing but converge more slowly with the k-mesh. The density, the spin and orbital moments and the elements' shares have a Gaussian smearing of 0.1 eV. The PAW data and the cutoff, of 627 eV, are the defaults of the DFT code.", "The remaining notes are on the crystal's structure and ground state.", "The magnetic order is undecided, since the lowest states are too close to rank with confidence."]}, "run_times": {"this_property": ["r²SCAN single point (8 atoms, 512 k-points, spin-polarised): 54 s on 4 vCPUs (Intel Xeon).", "NumPy and SciPy, dipolar sum over the spin density: 8 s on 4 vCPUs (Intel Xeon).", "r²SCAN single point with force-theorem magnetic anisotropy, continued from the converged state, 3 runs (8 atoms, 512 k-points, spin-polarised): from 2.6 min to 18 min (13,824-point k-mesh for the non-self-consistent bands) on 4 vCPUs (Intel Xeon), summing to 27 min.", "Together these used 1.9 vCPU-hours."]}}